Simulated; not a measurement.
{"material": "amorphous Si₀.₆Pr₀.₄O₁.₈ on SiGe₃", "family": "amorphous insulators on silicon, germanium and other cubic channels", "design": {"channel": "SiGe3", "host": "Si", "guest": "Pr", "share": 0.4, "nitrogen": 0}, "what": "one periodic stack of amorphous Si₀.₆Pr₀.₄O₁.₈ and SiGe₃(001), with two interfaces", "formula": "Pr18Ge64O97Si51", "method": "A stack is periodic, with two abrupt interfaces on SiGe₃(001), and has no native oxide, interlayer, hydrogen or fixed charge. The insulator has just enough extra anions to take the electrons of the faces' cut bonds. The channel is an unstrained, ordered cell of eight atoms, and not a random alloy. The insulator was melted and quenched between the faces by the learned potential PET-MAD, with every mass set to 25 u, under restraints that keep the channel whole, its back bonds free of anions, the anions apart and the film unpolarised. Then r²SCAN relaxed it for up to about eight steps at one k-point, with the channel's inner planes held, and lined up the two sides by the potentials at their atoms. The insulator's edges are medians over 6 cells of the glass alone, which PET-MAD quenched and r²SCAN relaxed. They are from PBE0 with 1/ε∞ of exact exchange, in one snapshot of PET-MAD's zero-point and 300 K vibrations. The channel's edges are HSE06's at r²SCAN's lattice, with the valence edge raised as spin–orbit coupling raises r²SCAN's. The code is our DFT code, but for the channel's lattice and spin–orbit shift and the glass's ε∞, which are VASP's.", "check_against_measurements": {"summary": "This method failed its check, against internal photoemission from one group on 12 channels and photoemission from seven groups on silicon. Between channels, a change in the insulator's conduction edge over the channel's valence edge was 0.68 eV off (root mean square), where 0.5 was allowed and predicting no change gives 0.70. A change of insulator was 0.69 eV off for electrons, against 0.64, and 0.87 for holes, against 0.92. Without silica, both were about twice as far off as predicting no change. Against internal photoemission, the conduction edges of insulators other than silica lay 0.5 eV too low on silicon, on average, and 0.5 eV too high on germanium. Barriers for holes were 0.7 eV too high on average, and Al₂O₃'s and HfO₂'s on silicon 0.9 to 2.3 eV too high. Nine of the alloy channels weren't compared, SiGe among them. The channel's gap, which the barrier for electrons subtracts, is unchecked, as are the density, the permittivity and the bonds.", "properties": {}}, "known_limit": "Where our DFT code holds a lanthanide's 4f shell in the core, it uses pslibrary's PAW files with an added f projector. That projector was set by agreement with VASP, so a repeat in VASP isn't wholly independent.", "caveats": ["The potential feels no long-range field, and it sets where the ions near the interface end up, and so the interface's dipole. Melting eight pairs again in r²SCAN moved their mean barriers by up to 0.7 eV, and the standard errors leave that out.", "A stack has a gap if r²SCAN gives it over 0.3 eV at its one k-point. The others are averaged in, and the mean is unsound if they are the majority.", "The learned potential treated Pr as La. DFT has Pr with its 4f shell in the core, so the edges leave out any 4f levels.", "By our own rule, a cell is partly crystallised if its cations' strongest Bragg peak is over half a perfect crystal's. Glassy ones have 0.15 to 0.4 of it, and some lie between.", "The hybrid's gaps of these glasses can miss those of real films by about 2 eV either way. Silica's is 9.9 eV against a measured 8.9 (Afanas'ev and Stesmans, 2000)."], "this_stack": {"electron_barrier_ev": 3.128, "hole_barrier_ev": 3.25, "r2scan_gap_at_one_k_point_ev": 0.597}, "mean_of_all_stacks": {"electron_barrier_ev": 3.258, "hole_barrier_ev": 3.117, "percent_with_a_gap": 90.0}, "partly_crystallised": false, "strongest_bragg_peak_of_the_cations": 0.287, "mean_atom_of_the_channel_faces": {"bonds_to_insulator_anions": 2.062, "bonds_to_insulator_cations": 0.0, "bonds_along_the_face": 0.0, "share_with_under_four_bonds": 0.062}, "largest_force_left_ev_angstrom": 0.096, "quench_ps": 13.8, "structure_from_learned_potential": {"lattice_angstrom": [[11.229, 0.0, 0.0], [0.0, 11.229, 0.0], [0.0, 0.0, 32.82]], "sites_fractional": [["Ge", 0.9477, 0.954, 0.4239], ["Ge", 0.2565, 0.2503, 0.4225], ["Ge", 0.0028, 0.495, 0.4292], ["Ge", 0.2655, 0.8055, 0.4467], ["Ge", 0.5075, 0.9882, 0.4276], ["Ge", 0.7424, 0.259, 0.4365], ["Ge", 0.5298, 0.5537, 0.4221], ["Ge", 0.7448, 0.7421, 0.4154], ["Ge", 0.3783, 0.1151, 0.3829], ["Ge", 0.3636, 0.6544, 0.3876], ["Ge", 0.8652, 0.1269, 0.3865], ["Ge", 0.8767, 0.6085, 0.3814], ["Si", 0.1436, 0.3942, 0.3835], ["Si", 0.1255, 0.8701, 0.3896], ["Si", 0.6357, 0.3922, 0.3857], ["Si", 0.6286, 0.8797, 0.3787], ["Si", 0.2445, 0.9926, 0.3437], ["Si", 0.2622, 0.5132, 0.342], ["Si", 0.7517, 0.0053, 0.3406], ["Si", 0.7499, 0.4971, 0.3394], ["Ge", 0.0065, 0.2562, 0.3453], ["Ge", 0.006, 0.7469, 0.344], ["Ge", 0.5064, 0.2558, 0.3447], ["Ge", 0.4984, 0.7534, 0.3411], ["Ge", 0.1264, 0.1236, 0.2994], ["Ge", 0.3736, 0.3764, 0.2994], ["Ge", 0.1264, 0.6236, 0.2994], ["Ge", 0.3736, 0.8764, 0.2994], ["Ge", 0.6264, 0.1236, 0.2994], ["Ge", 0.8736, 0.3764, 0.2994], ["Ge", 0.6264, 0.6236, 0.2994], ["Ge", 0.8736, 0.8764, 0.2994], ["Ge", 0.0014, 0.9986, 0.2557], ["Ge", 0.2486, 0.2514, 0.2557], ["Ge", 0.0014, 0.4986, 0.2557], ["Ge", 0.2486, 0.7514, 0.2557], ["Ge", 0.5014, 0.9986, 0.2557], ["Ge", 0.7486, 0.2514, 0.2557], ["Ge", 0.5014, 0.4986, 0.2557], ["Ge", 0.7486, 0.7514, 0.2557], ["Ge", 0.3736, 0.1236, 0.2129], ["Ge", 0.3736, 0.6236, 0.2129], ["Ge", 0.8736, 0.1236, 0.2129], ["Ge", 0.8736, 0.6236, 0.2129], ["Si", 0.1264, 0.3764, 0.2129], ["Si", 0.1264, 0.8764, 0.2129], ["Si", 0.6264, 0.3764, 0.2129], ["Si", 0.6264, 0.8764, 0.2129], ["Si", 0.2486, 0.9986, 0.1711], ["Si", 0.2486, 0.4986, 0.1711], ["Si", 0.7486, 0.9986, 0.1711], ["Si", 0.7486, 0.4986, 0.1711], ["Ge", 0.0014, 0.2514, 0.1711], ["Ge", 0.0014, 0.7514, 0.1711], ["Ge", 0.5014, 0.2514, 0.1711], ["Ge", 0.5014, 0.7514, 0.1711], ["Ge", 0.1264, 0.1236, 0.1283], ["Ge", 0.3736, 0.3764, 0.1283], ["Ge", 0.1264, 0.6236, 0.1283], ["Ge", 0.3736, 0.8764, 0.1283], ["Ge", 0.6264, 0.1236, 0.1283], ["Ge", 0.8736, 0.3764, 0.1283], ["Ge", 0.6264, 0.6236, 0.1283], ["Ge", 0.8736, 0.8764, 0.1283], ["Ge", 0.0053, 0.998, 0.0838], ["Ge", 0.2447, 0.2527, 0.0847], ["Ge", 0.0054, 0.5, 0.0835], ["Ge", 0.2511, 0.7468, 0.0836], ["Ge", 0.5013, 0.0015, 0.0835], ["Ge", 0.7508, 0.2457, 0.0842], ["Ge", 0.5049, 0.5011, 0.0839], ["Ge", 0.747, 0.7479, 0.0834], ["Ge", 0.3647, 0.1241, 0.0422], ["Ge", 0.3666, 0.6107, 0.0403], ["Ge", 0.874, 0.117, 0.0405], ["Ge", 0.8701, 0.6155, 0.0408], ["Si", 0.1374, 0.3847, 0.04], ["Si", 0.1308, 0.8757, 0.041], ["Si", 0.6351, 0.377, 0.0427], ["Si", 0.6234, 0.8742, 0.0409], ["Si", 0.2764, 0.9723, 0.9993], ["Si", 0.2662, 0.4734, 0.9865], ["Si", 0.7645, 0.9729, 0.0006], ["Si", 0.7774, 0.4654, 0.9972], ["Ge", 0.9929, 0.2656, 0.0024], ["Ge", 0.9761, 0.7706, 0.0025], ["Ge", 0.4761, 0.2801, 0.0055], ["Ge", 0.4794, 0.76, 0.9986], ["O", 0.5158, 0.7781, 0.776], ["Si", 0.9721, 0.7482, 0.6583], ["Si", 0.5546, 0.2857, 0.5623], ["O", 0.6214, 0.1708, 0.5416], ["O", 0.3393, 0.8868, 0.7332], ["Si", 0.1035, 0.0847, 0.9352], ["Pr", 0.3275, 0.9141, 0.8762], ["Pr", 0.5334, 0.4837, 0.9111], ["O", 0.9818, 0.5948, 0.7548], ["O", 0.0273, 0.6069, 0.4666], ["O", 0.2838, 0.233, 0.8321], ["O", 0.6594, 0.646, 0.8887], ["O", 0.8875, 0.396, 0.7757], ["O", 0.8728, 0.6213, 0.5324], ["O", 0.1222, 0.3395, 0.8788], ["Si", 0.7452, 0.2622, 0.874], ["O", 0.0781, 0.0023, 0.5452], ["Pr", 0.5835, 0.1154, 0.6482], ["Si", 0.3973, 0.8698, 0.7781], ["O", 0.3354, 0.5198, 0.5956], ["O", 0.4268, 0.2813, 0.7629], ["O", 0.2102, 0.7712, 0.9068], ["Pr", 0.784, 0.8005, 0.5643], ["O", 0.469, 0.484, 0.7253], ["Si", 0.0652, 0.2937, 0.4797], ["Si", 0.8603, 0.8376, 0.824], ["O", 0.005, 0.9865, 0.9307], ["O", 0.7378, 0.6024, 0.5953], ["O", 0.5383, 0.5347, 0.6328], ["Si", 0.1478, 0.6714, 0.933], ["O", 0.6204, 0.8659, 0.5998], ["O", 0.7371, 0.9679, 0.5252], ["Si", 0.1892, 0.4428, 0.9033], ["O", 0.5249, 0.1919, 0.9639], ["O", 0.738, 0.7697, 0.8076], ["Si", 0.6596, 0.7613, 0.7661], ["O", 0.6891, 0.2539, 0.8271], ["O", 0.8837, 0.0219, 0.7318], ["O", 0.4649, 0.3432, 0.5279], ["O", 0.4449, 0.9627, 0.642], ["O", 0.071, 0.1874, 0.819], ["Pr", 0.3109, 0.333, 0.6393], ["Si", 0.0893, 0.147, 0.552], ["Si", 0.4108, 0.603, 0.6267], ["O", 0.344, 0.6011, 0.6709], ["O", 0.5143, 0.4997, 0.8353], ["O", 0.2938, 0.8036, 0.8066], ["O", 0.2031, 0.9112, 0.4873], ["O", 0.235, 0.6103, 0.968], ["O", 0.2027, 0.3952, 0.9499], ["O", 0.8772, 0.825, 0.6861], ["Si", 0.1583, 0.2174, 0.8561], ["O", 0.6013, 0.2933, 0.4631], ["O", 0.2792, 0.6843, 0.4792], ["O", 0.2594, 0.408, 0.7053], ["O", 0.2229, 0.0326, 0.9585], ["O", 0.4891, 0.2922, 0.8905], ["O", 0.5573, 0.0493, 0.4768], ["O", 0.9475, 0.7595, 0.6098], ["Si", 0.5775, 0.7571, 0.9048], ["O", 0.0202, 0.1662, 0.5941], ["Si", 0.0677, 0.9227, 0.5046], ["O", 0.9473, 0.6061, 0.6662], ["O", 0.2079, 0.1488, 0.6479], ["Pr", 0.1949, 0.2971, 0.7663], ["O", 0.8832, 0.3715, 0.9841], ["O", 0.9744, 0.8225, 0.7949], ["O", 0.9507, 0.3579, 0.4546], ["O", 0.7563, 0.4323, 0.6471], ["Si", 0.3347, 0.5298, 0.7146], ["O", 0.773, 0.1557, 0.4766], ["O", 0.1161, 0.9975, 0.7212], ["O", 0.0107, 0.7951, 0.5151], ["O", 0.8546, 0.8647, 0.9849], ["O", 0.4187, 0.741, 0.6132], ["O", 0.0896, 0.3465, 0.6367], ["Si", 0.0735, 0.2033, 0.6381], ["Si", 0.796, 0.9301, 0.7056], ["Si", 0.4795, 0.8724, 0.6036], ["O", 0.3656, 0.2646, 0.4633], ["O", 0.093, 0.5889, 0.5462], ["Si", 0.4777, 0.3448, 0.4781], ["O", 0.8794, 0.792, 0.8708], ["O", 0.159, 0.3979, 0.4882], ["Si", 0.6666, 0.4916, 0.6142], ["O", 0.1658, 0.1114, 0.8902], ["O", 0.8718, 0.1976, 0.8713], ["O", 0.6888, 0.6293, 0.7488], ["O", 0.429, 0.9873, 0.8048], ["Pr", 0.4807, 0.184, 0.8227], ["O", 0.0543, 0.2029, 0.9577], ["O", 0.3126, 0.4942, 0.8859], ["O", 0.6723, 0.1659, 0.9039], ["O", 0.1343, 0.1922, 0.4514], ["O", 0.4597, 0.7569, 0.8751], ["O", 0.0133, 0.2259, 0.5191], ["O", 0.0195, 0.7092, 0.954], ["Pr", 0.2779, 0.5302, 0.5217], ["O", 0.4597, 0.4845, 0.4667], ["O", 0.8436, 0.841, 0.4416], ["O", 0.6521, 0.3574, 0.7434], ["Pr", 0.3507, 0.6021, 0.8246], ["Si", 0.6793, 0.0822, 0.5055], ["O", 0.2284, 0.1792, 0.5502], ["Pr", 0.8791, 0.1676, 0.798], ["O", 0.4117, 0.926, 0.5641], ["Pr", 0.3536, 0.0461, 0.5168], ["O", 0.6438, 0.3879, 0.5786], ["O", 0.6459, 0.8785, 0.9116], ["Si", 0.98, 0.5009, 0.7931], ["O", 0.1165, 0.4575, 0.8007], ["Pr", 0.8612, 0.5999, 0.8994], ["Pr", 0.9415, 0.5309, 0.5992], ["O", 0.8285, 0.9799, 0.8284], ["Si", 0.0069, 0.088, 0.7149], ["O", 0.6999, 0.87, 0.7362], ["Pr", 0.2516, 0.9388, 0.6723], ["O", 0.2809, 0.6084, 0.7509], ["O", 0.523, 0.7042, 0.9497], ["O", 0.3771, 0.879, 0.9836], ["O", 0.021, 0.2075, 0.7409], ["O", 0.9833, 0.1314, 0.6683], ["Si", 0.5144, 0.3443, 0.729], ["O", 0.475, 0.2353, 0.5991], ["O", 0.0967, 0.5589, 0.9046], ["Si", 0.0012, 0.6487, 0.5135], ["O", 0.3992, 0.8969, 0.4524], ["O", 0.6396, 0.6534, 0.4447], ["O", 0.7201, 0.5239, 0.9579], ["Pr", 0.6947, 0.4774, 0.8088], ["O", 0.7326, 0.4028, 0.884], ["O", 0.7294, 0.0111, 0.673], ["Pr", 0.8191, 0.5013, 0.7125], ["O", 0.4938, 0.2706, 0.6859], ["O", 0.9892, 0.9977, 0.473], ["O", 0.1042, 0.7855, 0.6745], ["O", 0.9033, 0.5478, 0.8326], ["Si", 0.528, 0.1744, 0.9152], ["Pr", 0.1156, 0.7642, 0.7527], ["O", 0.4049, 0.413, 0.9819], ["O", 0.4576, 0.0673, 0.8937], ["Pr", 0.8204, 0.985, 0.9021]]}, "structure_after_r2scan": {"lattice_angstrom": [[11.229, 0.0, 0.0], [0.0, 11.229, 0.0], [0.0, 0.0, 32.82]], "sites_fractional": [["Ge", 0.9395, 0.9525, 0.4245], ["Ge", 0.2463, 0.2458, 0.4228], ["Ge", 0.995, 0.4871, 0.4291], ["Ge", 0.259, 0.8018, 0.4447], ["Ge", 0.5004, 0.984, 0.4268], ["Ge", 0.7381, 0.2577, 0.4357], ["Ge", 0.5238, 0.5525, 0.4213], ["Ge", 0.7386, 0.7389, 0.4156], ["Ge", 0.3741, 0.1153, 0.3835], ["Ge", 0.3603, 0.6542, 0.3871], ["Ge", 0.8566, 0.1241, 0.3871], ["Ge", 0.8728, 0.6059, 0.382], ["Si", 0.1393, 0.3923, 0.3838], ["Si", 0.1184, 0.8718, 0.3901], ["Si", 0.6343, 0.3942, 0.3864], ["Si", 0.6246, 0.8774, 0.3788], ["Si", 0.2429, 0.9915, 0.3434], ["Si", 0.2602, 0.5115, 0.3421], ["Si", 0.7485, 0.0027, 0.3404], ["Si", 0.7486, 0.4961, 0.3388], ["Ge", 0.0024, 0.253, 0.3457], ["Ge", 0.0042, 0.7451, 0.3441], ["Ge", 0.5059, 0.2549, 0.345], ["Ge", 0.4963, 0.7509, 0.3404], ["Ge", 0.1264, 0.1236, 0.2994], ["Ge", 0.3736, 0.3764, 0.2994], ["Ge", 0.1264, 0.6236, 0.2994], ["Ge", 0.3736, 0.8764, 0.2994], ["Ge", 0.6264, 0.1236, 0.2994], ["Ge", 0.8736, 0.3764, 0.2994], ["Ge", 0.6264, 0.6236, 0.2994], ["Ge", 0.8736, 0.8764, 0.2994], ["Ge", 0.0014, 0.9986, 0.2557], ["Ge", 0.2486, 0.2514, 0.2557], ["Ge", 0.0014, 0.4986, 0.2557], ["Ge", 0.2486, 0.7514, 0.2557], ["Ge", 0.5014, 0.9986, 0.2557], ["Ge", 0.7486, 0.2514, 0.2557], ["Ge", 0.5014, 0.4986, 0.2557], ["Ge", 0.7486, 0.7514, 0.2557], ["Ge", 0.3736, 0.1236, 0.2129], ["Ge", 0.3736, 0.6236, 0.2129], ["Ge", 0.8736, 0.1236, 0.2129], ["Ge", 0.8736, 0.6236, 0.2129], ["Si", 0.1264, 0.3764, 0.2129], ["Si", 0.1264, 0.8764, 0.2129], ["Si", 0.6264, 0.3764, 0.2129], ["Si", 0.6264, 0.8764, 0.2129], ["Si", 0.2486, 0.9986, 0.1711], ["Si", 0.2486, 0.4986, 0.1711], ["Si", 0.7486, 0.9986, 0.1711], ["Si", 0.7486, 0.4986, 0.1711], ["Ge", 0.0014, 0.2514, 0.1711], ["Ge", 0.0014, 0.7514, 0.1711], ["Ge", 0.5014, 0.2514, 0.1711], ["Ge", 0.5014, 0.7514, 0.1711], ["Ge", 0.1264, 0.1236, 0.1283], ["Ge", 0.3736, 0.3764, 0.1283], ["Ge", 0.1264, 0.6236, 0.1283], ["Ge", 0.3736, 0.8764, 0.1283], ["Ge", 0.6264, 0.1236, 0.1283], ["Ge", 0.8736, 0.3764, 0.1283], ["Ge", 0.6264, 0.6236, 0.1283], ["Ge", 0.8736, 0.8764, 0.1283], ["Ge", 0.0039, 0.9973, 0.0843], ["Ge", 0.2426, 0.2546, 0.085], ["Ge", 0.0041, 0.5005, 0.0843], ["Ge", 0.2508, 0.747, 0.0844], ["Ge", 0.4962, 0.0062, 0.0842], ["Ge", 0.7466, 0.25, 0.0843], ["Ge", 0.5041, 0.5013, 0.0836], ["Ge", 0.7483, 0.7479, 0.0842], ["Ge", 0.361, 0.1286, 0.0412], ["Ge", 0.3637, 0.6112, 0.0404], ["Ge", 0.8762, 0.1272, 0.0413], ["Ge", 0.8683, 0.614, 0.0411], ["Si", 0.1373, 0.3895, 0.0402], ["Si", 0.131, 0.8753, 0.0417], ["Si", 0.6325, 0.3796, 0.0405], ["Si", 0.6113, 0.8699, 0.043], ["Si", 0.2717, 0.9744, 0.9997], ["Si", 0.2635, 0.4823, 0.9872], ["Si", 0.7747, 0.9598, 0.0153], ["Si", 0.7766, 0.4688, 0.9959], ["Ge", 0.9955, 0.2731, 0.0026], ["Ge", 0.9801, 0.7653, 0.0041], ["Ge", 0.4717, 0.2841, 0.0038], ["Ge", 0.4714, 0.7598, 0.9998], ["O", 0.5056, 0.7844, 0.7732], ["Si", 0.9602, 0.7541, 0.6566], ["Si", 0.5419, 0.2857, 0.5617], ["O", 0.6039, 0.1681, 0.5411], ["O", 0.3182, 0.8846, 0.7331], ["Si", 0.0952, 0.087, 0.9363], ["Pr", 0.3145, 0.9163, 0.873], ["Pr", 0.5183, 0.4983, 0.9057], ["O", 0.9703, 0.5993, 0.7531], ["O", 0.0137, 0.6001, 0.4663], ["O", 0.2721, 0.2367, 0.833], ["O", 0.6524, 0.6607, 0.8901], ["O", 0.8794, 0.3982, 0.7734], ["O", 0.8639, 0.6256, 0.5322], ["O", 0.1129, 0.3421, 0.8804], ["Si", 0.7296, 0.2695, 0.8724], ["O", 0.0751, 0.9957, 0.5445], ["Pr", 0.5594, 0.1158, 0.6482], ["Si", 0.3834, 0.8675, 0.7769], ["O", 0.3308, 0.5144, 0.5895], ["O", 0.4133, 0.2837, 0.7638], ["O", 0.1973, 0.7769, 0.9061], ["Pr", 0.7693, 0.8001, 0.5634], ["O", 0.4475, 0.4854, 0.7255], ["Si", 0.0533, 0.2858, 0.4788], ["Si", 0.8514, 0.8455, 0.8223], ["O", 0.9862, 0.9995, 0.9339], ["O", 0.7214, 0.6023, 0.5919], ["O", 0.5269, 0.5314, 0.6315], ["Si", 0.1379, 0.6764, 0.9325], ["O", 0.6058, 0.8567, 0.5998], ["O", 0.7277, 0.9702, 0.5254], ["Si", 0.1799, 0.4484, 0.9034], ["O", 0.5084, 0.1883, 0.9625], ["O", 0.7276, 0.7815, 0.8058], ["Si", 0.6492, 0.7652, 0.7647], ["O", 0.6739, 0.256, 0.8253], ["O", 0.8639, 0.0313, 0.7313], ["O", 0.4606, 0.3456, 0.5257], ["O", 0.4298, 0.9592, 0.6409], ["O", 0.059, 0.1895, 0.8208], ["Pr", 0.2976, 0.339, 0.6388], ["Si", 0.0859, 0.14, 0.5515], ["Si", 0.3984, 0.5953, 0.6233], ["O", 0.3206, 0.5702, 0.6649], ["O", 0.4999, 0.5154, 0.8333], ["O", 0.286, 0.7947, 0.8065], ["O", 0.1969, 0.9144, 0.4841], ["O", 0.2249, 0.6183, 0.9681], ["O", 0.201, 0.4044, 0.9499], ["O", 0.8728, 0.8378, 0.6848], ["Si", 0.1474, 0.2197, 0.8574], ["O", 0.5822, 0.2828, 0.4561], ["O", 0.2674, 0.6834, 0.4783], ["O", 0.2397, 0.3985, 0.7071], ["O", 0.2123, 0.027, 0.9586], ["O", 0.4796, 0.2985, 0.8894], ["O", 0.5495, 0.0445, 0.4763], ["O", 0.9318, 0.7627, 0.6082], ["Si", 0.5774, 0.7721, 0.9096], ["O", 0.0184, 0.1534, 0.5944], ["Si", 0.0631, 0.9195, 0.5033], ["O", 0.932, 0.6137, 0.6657], ["O", 0.1997, 0.1478, 0.6498], ["Pr", 0.1831, 0.2943, 0.7677], ["O", 0.8816, 0.3728, 0.9842], ["O", 0.9671, 0.8283, 0.7946], ["O", 0.9366, 0.3499, 0.4543], ["O", 0.7503, 0.4396, 0.6455], ["Si", 0.3125, 0.523, 0.7124], ["O", 0.7626, 0.1628, 0.4786], ["O", 0.0932, 0.9877, 0.7194], ["O", 0.0135, 0.7893, 0.5134], ["O", 0.857, 0.8664, 0.9918], ["O", 0.4017, 0.7368, 0.6157], ["O", 0.0827, 0.3438, 0.6335], ["Si", 0.0664, 0.2012, 0.6376], ["Si", 0.7821, 0.9373, 0.7034], ["Si", 0.4653, 0.8657, 0.6032], ["O", 0.3507, 0.2561, 0.4653], ["O", 0.0822, 0.5795, 0.5456], ["Si", 0.466, 0.3379, 0.4759], ["O", 0.8679, 0.8025, 0.8697], ["O", 0.146, 0.3921, 0.4854], ["Si", 0.6558, 0.4911, 0.6127], ["O", 0.156, 0.1116, 0.8909], ["O", 0.858, 0.2082, 0.8701], ["O", 0.6792, 0.6303, 0.7497], ["O", 0.4084, 0.9881, 0.8034], ["Pr", 0.4672, 0.1826, 0.8228], ["O", 0.0592, 0.2099, 0.9587], ["O", 0.2995, 0.5025, 0.8836], ["O", 0.6615, 0.1722, 0.9034], ["O", 0.1204, 0.1857, 0.4495], ["O", 0.4619, 0.7878, 0.8806], ["O", 0.0075, 0.2203, 0.5195], ["O", 0.0087, 0.7139, 0.9535], ["Pr", 0.267, 0.5235, 0.5187], ["O", 0.4455, 0.4771, 0.4635], ["O", 0.8368, 0.8379, 0.442], ["O", 0.6365, 0.3656, 0.7433], ["Pr", 0.3218, 0.5891, 0.8177], ["Si", 0.6686, 0.083, 0.5054], ["O", 0.2246, 0.172, 0.5491], ["Pr", 0.869, 0.1752, 0.797], ["O", 0.3992, 0.9151, 0.5631], ["Pr", 0.3474, 0.0379, 0.5147], ["O", 0.6352, 0.3837, 0.5785], ["O", 0.6537, 0.886, 0.9223], ["Si", 0.9692, 0.5056, 0.7913], ["O", 0.1078, 0.4652, 0.8003], ["Pr", 0.8512, 0.6081, 0.8973], ["Pr", 0.9253, 0.5383, 0.5984], ["O", 0.8201, 0.9886, 0.8267], ["Si", 0.9921, 0.0873, 0.7146], ["O", 0.6881, 0.8691, 0.7326], ["Pr", 0.2367, 0.9406, 0.6707], ["O", 0.2591, 0.6123, 0.7456], ["O", 0.5196, 0.7045, 0.9519], ["O", 0.3741, 0.882, 0.9852], ["O", 0.0157, 0.2013, 0.7427], ["O", 0.9721, 0.1393, 0.6689], ["Si", 0.4988, 0.3476, 0.7293], ["O", 0.4604, 0.2398, 0.5988], ["O", 0.085, 0.5623, 0.9052], ["Si", 0.9936, 0.6451, 0.5131], ["O", 0.3951, 0.8899, 0.4518], ["O", 0.6311, 0.6524, 0.445], ["O", 0.7257, 0.5289, 0.9559], ["Pr", 0.6823, 0.4782, 0.8068], ["O", 0.7153, 0.4113, 0.881], ["O", 0.7159, 0.0178, 0.6708], ["Pr", 0.8084, 0.5068, 0.7116], ["O", 0.4783, 0.272, 0.6866], ["O", 0.977, 0.995, 0.4742], ["O", 0.0955, 0.785, 0.6711], ["O", 0.8896, 0.5499, 0.8305], ["Si", 0.5154, 0.1792, 0.9136], ["Pr", 0.1012, 0.7705, 0.7487], ["O", 0.4022, 0.4186, 0.9809], ["O", 0.4478, 0.0724, 0.8907], ["Pr", 0.8129, 0.9961, 0.8984]]}, "definitions": "The barrier for holes is the channel's valence edge less the insulator's, and that for electrons is the insulator's conduction edge less the channel's. By our own rule, the glass's valence edge passes over one filled level for every 20 anions, which in oxides usually puts it 0.2 to 0.7 eV under the highest, and with nitrogen can put it further. Its conduction edge passes over up to as many empty levels that are spread over fewer than ten atoms.", "run_times": ["r²SCAN and HSE06 on the channel's crystal in our DFT code (8 atoms): 227 s on 16 vCPUs (AMD EPYC).", "melt, quench and vibrations of the glass with PET-MAD, 6 runs (112 atoms): 1,250 to 3,687 s each on 4 vCPUs (AMD EPYC, Intel Xeon).", "r²SCAN relaxation of the glass in our DFT code, 6 runs (112 atoms): 266 to 708 s each on 16 vCPUs (Intel Xeon).", "levels of the glass in our DFT code, once with HSE06 and twice with dielectric-dependent PBE0, 6 runs (112 atoms): 241 to 460 s each on 16 vCPUs (AMD EPYC, Intel Xeon).", "melt and quench of the insulator on the channel with PET-MAD, 10 runs (230 atoms): 433 to 1,594 s each on 16 vCPUs (AMD EPYC, Intel Xeon).", "r²SCAN relaxation of the stack in our DFT code, 10 runs (230 atoms): 248 to 857 s each on 16 vCPUs (AMD EPYC, Intel Xeon)."]}